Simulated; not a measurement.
{"formula": "NiP2", "space_group": "C2/c", "property": "the paramagnet's gap, local moments and mass enhancement, from its d electrons' repulsion", "method": {"name": "DFT+DMFT, starting from the crystal as relaxed in r²SCAN", "program": "w2dynamics 1.1.5; Quantum ESPRESSO 7.5; TRIQS 4.0.2", "settings": {"double_counting": "fixed", "kelvin": 600, "anion_u": true}, "run_in": "r²SCAN+DMFT at 600 K with a fixed double counting", "by_quantity": ["band gap: r²SCAN+DMFT at 600 K with a fixed double counting, paramagnetic"], "in_general": "Dynamical mean-field theory solves open d shells' density–density repulsion by quantum Monte Carlo, without magnetic order, spin–orbit coupling or correlations between atoms. It starts from DFT, with a fixed U lowering anions' p levels. U is from linear response (±0.5 eV), and J 70% of the atom's. Gaps are mostly within 1 eV of measurement (Fe₂O₃'s is nearly doubled), γ within about threefold. Some Mott insulators stay metallic. Its bands are r²SCAN's, or PBEsol's if that loop fails, lets a d count run away or loses a high spin. In our tests its gaps on r²SCAN's and PBEsol's bands differed by up to about 0.8 eV, either way. On r²SCAN's its γ was lower in 9 of 10 metals, typically by 15%, and so further below measurement in 8. On r²SCAN's bands over a third of the high-spin oxides of Mn, Fe and Co didn't settle, and so got no values. On PBEsol's, the fluoride MnF₂'s gap is 2 to 4 eV too narrow. Quantum ESPRESSO gives the bands and U. TRIQS gives the orbitals and lattice sums, and w2dynamics the Monte Carlo, which TRIQS repeats. Our own scripts run the loop, fit the self-energy, and derive gaps, masses and γ.", "caveats": ["A broad band may give none, though it holds many states. The gap is found from a self-energy that is continued from imaginary frequencies, so gaps that differ by under about 0.4 eV may differ only by noise.", "Hund's coupling, the double counting and the use of a U on anions were chosen here to suit measured gaps, masses and heat capacities, perhaps including this crystal's."]}, "notes": ["DFT+DMFT of the paramagnet at 600 K, by w2dynamics and TRIQS on Quantum ESPRESSO's r²SCAN bands without spin (with a GGA's pseudopotentials). The p levels are lowered by a fixed U, from linear response in other compounds: 2 eV on P. The d shells have U from linear response in PBEsol and J at 70% of the free atom's: 9.6 and 0.93 eV for Ni. The double counting is fixed at the bands' own d counts, which holds the shells near those, in place of the density's feedback."], "values": {"paramagnet's_state_by_DMFT_(insulator_semimetal_bad_metal_damped_metal_or_Fermi_liquid)": "insulator", "paramagnet's_gap_by_DMFT_in_eV": 0.8, "magnetic_ions'_share_of_the_states_at_the_poorer_edge_of_the_gap_by_DMFT_taken_as_0_if_there_is_no_gap_or_a_wide_band_sets_it_in_%": 0, "mass_enhancement_by_DMFT": null, "electronic_heat_capacity_coefficient_γ_by_DMFT_per_formula_unit_in_mJ/(mol_K²)": null, "paramagnet's_largest_lasting_local_moment_along_one_axis_by_DMFT_in_μB": 0.0, "largest_instantaneous_local_moment_along_one_axis_by_DMFT_in_μB": 0.93}, "structure": {"cell": {"a": 6.472, "b": 5.574, "c": 5.596, "beta": 119.16}, "sites": [["Ni", "4c", 0.25, 0.25, 0], ["P", "8f", 0.1953, 0.115, 0.3332]], "relaxed_in": "r²SCAN", "starting_structure": "a measured one from the Crystallography Open Database"}, "notes_on_the_results": {"notes": ["The paramagnet is an insulator, with a gap of 0.8 eV, where the bands have a gap of 0.6 eV. In their nearest 0.5 eV, the main bodies of states are 63% Ni d on the filled side and 30% Ni d on the empty one. They begin 0.2 eV further apart than the gap's edges, so the few states that set it may be of another kind.", "Ni's d shell holds 9.05 electrons with its share of the bonds (8.96 in the bands), and that number fluctuates by ±0.65. Electrons in each orbital (x and y lie about along the site's four shortest bonds): dx²−y² 1.39; dxy 1.89; mixed 1.93; mixed 1.93; dz² 1.92.", "Ni's moment is 0.93 μB at any instant, as a root mean square along one axis, and 0.02 μB of that lasts rather than being screened. Its d states peak at about −1.7 eV from the middle of the gap. Peaks that lie over 1 eV away are rough, and may merge. A broad band may give none, though it holds many states. The gap is found from a self-energy that is continued from imaginary frequencies, so gaps that differ by under about 0.4 eV may differ only by noise."], "on_the_method": {"caveats": ["In their nearest 0.5 eV, the main bodies of states are 63% Ni d on the filled side and 30% Ni d on the empty one. They begin 0.2 eV further apart than the gap's edges, so the few states that set it may be of another kind."]}}, "run_times": {"this_calculation": ["Quantum ESPRESSO, DFPT@PBEsol linear-response Hubbard U with its ground state (6 atoms, 1 perturbed atom, coarse k- and q-meshes): 7.3 min on 16 vCPUs (AMD EPYC)."]}}